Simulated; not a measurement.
{"formula": "Ga4Bi3As", "space_group": "P-43m", "property": "band gap", "method": {"name": "HSE06, without phonons or spin–orbit coupling, but for the values that name the coupling", "program": "dft", "known_error": "In our tests HSE06 closed several narrow gaps, of up to 0.3 eV, and an optical one of 0.75 eV. A zero can also be false where the real crystal has a lower symmetry."}, "structure": {"cell": {"a": 6.149}, "sites": [["Ga", "4e", 0.2368, 0.2368, 0.2368], ["Bi", "3c", 0, 0.5, 0.5], ["As", "1a", 0, 0, 0]], "relaxed_in": "r²SCAN+rVV10", "starting_structure": "a calculated one from the Open Quantum Materials Database"}, "values": {"band_gap_eV": 0.0, "band_gap_with_spin_orbit_eV": 0.0}, "ground_state": {"method": "r²SCAN+rVV10", "program": "dft", "energy_above_hull_meV_per_atom": 47, "band_gap_eV": 0.0, "band_gap_with_spin_orbit_eV": 0.0, "magnetic_order": "none"}, "notes_on_the_results": {"notes": ["The bands touch, cross or nearly do, so any gap is under 0.05 eV.", "The band edges aren't followed once the gap has closed, so how far the bands overlap or have crossed is unknown.", "When HSE06 is made self-consistent with spin–orbit coupling, any gap is still under 0.05 eV.", "The remaining notes are on the crystal's structure and ground state.", "Spin–orbit coupling takes the ground state's density of states at the Fermi level from 0.03 to 0.06 per eV per atom."]}, "run_times": {"this_property": ["HSE06 single point (8 atoms, 54 k-points): 24 s on 16 vCPUs (AMD EPYC).", "HSE06+SOC single point (8 atoms, 54 k-points): 2.9 min on 16 vCPUs (AMD EPYC).", "Together these used 52 vCPU-minutes."]}}